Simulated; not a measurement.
{"material": "amorphous SiO₂/largely crystalline HfO₂ with an oxide layer of 75% Lu and 25% Ti", "family": "dipole layers between amorphous silica and largely crystalline hafnia", "design": {"dopant": "Lu", "codopant": "Ti", "share": 25}, "added_cations_1e14_per_cm2": {"Lu": 5.44, "Ti": 1.81}, "method": "Learned potentials made this structure. NEP89 quenched the two films, and PET-MAD relaxed them, and then, with every mass set to 25 u, melted the middle of the stack at 5000 K, held it at 3200 K for 4.5 ps, cooled it to 1400 K in 9 ps and then to 100 K, and relaxed it. r²SCAN at 500 eV (PAW, Γ point, dipole correction) then relaxed it for up to 12 steps, towards 0.12 eV/Å. Atoms tagged 0 stayed where the potentials put them, and those tagged 2 moved as one body. The undoped stacks' and crystalline oxides' values were calculated beforehand in the DFT code, with the same PAW files. A threshold shift is the vacuum step of a blank, which is the same stack with a layer of HfO₂, less this stack's.", "check_against_measurements": "This method missed its check: for six elements, differences between mean shifts were 0.32 V off, where 0.25 was allowed and predicting no change gives 0.44. That supports a large change's direction, and not its size. The other quantities are unchecked. No measured shift was compared for Lu. Measured with Ti alone, in other stacks: about +0.25 V for 1 nm of its oxide (Maeng et al., Applied Physics Letters 96, 082905, 2010).", "limits": "There is no silicon channel, gate metal or fixed charge, and the layer was put at the interface by hand. The potentials have no explicit long-range electrostatics. PET-MAD's energies favour large dipoles more than r²SCAN's do, so it probably exaggerates differences between layers. The slab's free faces can set its gap. The melt's height is fixed by an assumed volume for each oxide, which the added thickness mostly repeats.", "note": "This is one small glass. Its step scatters from glass to glass by 0.6 to 1.2 V, depending on the layer, so only the mean of many is a prediction. A state's shares are as the DFT code divides it among the atoms, and another division would give other shares.", "zero_of_the_shifts": "The blank only adds HfO₂ to HfO₂, which should shift nothing, yet its vacuum step lies 0.26 ± 0.05 V from that of the stack with no layer, for an unknown cause. So the zero of these shifts is unsure by about that much, and those from the blank were mostly more negative than the measured ones. This layer's mean shift is negative from the blank and positive from the stack with no layer, so the calculation doesn't show which way it moves a threshold.", "threshold_shift_of_all_cells_V": {"mean": -0.221, "standard_error": 0.071, "cells": 128, "mean_from_the_stack_with_no_layer": 0.044}, "r2SCAN": {"vacuum_step_hafnia_less_silica_eV": 0.403, "slab_gap_eV": 2.237, "highest_filled_state_shares": {"O": 0.94, "Si": 0.0, "Hf": 0.06, "Lu": 0.0, "Ti": 0.0}, "lowest_empty_state_shares": {"O": 0.2, "Si": 0.01, "Hf": 0.01, "Lu": 0.01, "Ti": 0.77}, "threshold_shift_V": -1.371, "largest_force_left_eV_per_angstrom": 0.062, "dopants": {"Lu": {"effective_coordination_number": 5.15, "oxygen_bond_angstrom": 2.218, "share_of_its_oxygens_on_Si": 0.48, "share_of_its_oxygens_on_Hf": 0.52}, "Ti": {"effective_coordination_number": 3.71, "oxygen_bond_angstrom": 1.829, "share_of_its_oxygens_on_Si": 0.5, "share_of_its_oxygens_on_Hf": 0.25}}, "Si_O_Si_bridges": 40, "oxygens_on_one_Si": 16, "O_O_bonds": 0}, "structure_from_the_learned_potentials": {"cell_angstrom": [10.5, 10.5, 29.0], "elements": "O O O Si O O Si O O Si Si Si O O Si Si O Si O Si O Si Si Si O O Si O Si O O O Si Si O O Si O O Si O O Si O O O O O O O O O O Si O Si Si O O Si O O O O O O O O Si O O O O Hf Hf O O O O O O O O Hf Hf O O Hf O O O Hf O O O O Hf Hf O O O O Hf O Hf O O O Hf O Hf Hf O O O O O Hf Hf Hf O O O Hf Hf O O Hf O Hf O O O Hf O Hf O O O O Hf O Hf O Lu O O Ti O O O O O O O Ti O Lu O Lu Lu Lu O O Lu", "tags": "011011110011110001000010000011011101011110111101000011001110011110001010212112212221211212111111112222111222212212111221122122111222221121122211111111111111111111111", "positions_angstrom": [[9.99, 1.163, 5.276], [7.242, 0.94, 11.055], [0.28, 8.315, 16.709], [6.334, 0.602, 7.066], [10.26, 7.914, 9.201], [8.742, 1.847, 14.858], [7.207, 1.253, 15.057], [0.375, 7.692, 11.649], [8.33, 4.993, 7.768], [7.31, 4.896, 9.032], [10.375, 1.638, 9.157], [4.116, 9.159, 11.747], [7.319, 8.869, 10.1], [10.174, 2.979, 10.099], [10.016, 8.405, 7.656], [2.273, 7.023, 6.886], [2.165, 5.665, 5.988], [8.354, 6.371, 15.058], [5.89, 4.426, 8.352], [10.462, 2.546, 6.065], [2.137, 4.033, 8.057], [7.879, 7.685, 5.842], [6.036, 7.878, 9.612], [8.198, 4.75, 6.152], [9.816, 9.944, 7.156], [5.176, 10.099, 6.514], [4.969, 8.501, 6.736], [7.59, 0.715, 6.047], [5.955, 1.262, 12.046], [6.77, 6.413, 9.537], [8.616, 7.689, 7.28], [5.212, 2.611, 11.547], [9.244, 4.095, 10.833], [0.085, 6.79, 10.337], [2.608, 6.528, 8.411], [7.75, 3.886, 10.201], [9.007, 10.452, 5.83], [9.377, 5.703, 10.579], [9.322, 3.715, 12.419], [7.712, 10.432, 9.838], [0.62, 0.785, 12.161], [3.49, 7.952, 6.291], [3.392, 6.587, 16.405], [9.069, 6.657, 13.57], [9.196, 0.563, 9.607], [2.764, 1.97, 11.204], [8.546, 9.016, 5.079], [6.758, 1.468, 13.442], [6.987, 0.029, 8.431], [0.841, 7.789, 6.935], [8.214, 6.169, 5.309], [1.482, 3.083, 5.704], [4.936, 8.136, 10.779], [3.68, 3.237, 11.524], [6.249, 7.796, 5.998], [5.566, 3.624, 6.953], [2.443, 5.119, 9.257], [5.045, 10.455, 12.106], [1.209, 0.829, 9.557], [2.477, 4.132, 6.472], [10.492, 2.224, 7.648], [7.28, 10.201, 15.463], [3.849, 8.282, 13.055], [2.732, 9.814, 11.152], [3.46, 4.394, 10.348], [5.664, 2.043, 7.266], [4.088, 3.887, 6.325], [4.992, 8.235, 8.324], [1.809, 0.676, 11.084], [6.736, 4.058, 5.905], [1.245, 5.664, 10.193], [9.41, 3.754, 5.722], [3.46, 0.44, 21.907], [3.132, 0.32, 19.676], [2.047, 5.696, 22.392], [4.447, 9.187, 19.598], [1.223, 3.404, 17.527], [8.668, 2.198, 23.872], [8.67, 9.194, 23.873], [7.614, 5.843, 20.24], [0.932, 0.447, 22.107], [6.184, 3.948, 22.107], [0.61, 9.198, 23.919], [1.216, 3.775, 19.488], [9.964, 0.446, 23.499], [2.231, 2.135, 20.193], [2.159, 5.494, 20.27], [2.048, 9.196, 22.393], [10.084, 2.55, 19.786], [8.669, 5.698, 23.874], [1.041, 5.48, 13.191], [10.189, 2.435, 16.504], [7.499, 2.234, 20.249], [4.87, 1.129, 18.639], [0.71, 7.356, 19.332], [10.022, 9.686, 19.648], [8.368, 3.965, 19.397], [6.512, 6.657, 18.733], [8.712, 7.441, 21.915], [3.418, 9.194, 23.865], [8.712, 0.442, 21.916], [0.61, 2.198, 23.92], [2.954, 7.343, 19.773], [7.936, 0.314, 18.272], [2.542, 3.531, 14.847], [6.184, 0.449, 22.107], [3.459, 3.944, 21.909], [0.931, 3.946, 22.104], [4.712, 7.446, 23.494], [0.427, 3.458, 14.802], [7.3, 9.198, 22.4], [2.046, 2.198, 22.392], [2.121, 9.199, 20.325], [5.858, 2.197, 23.92], [3.179, 8.053, 15.695], [6.202, 2.101, 15.988], [2.398, 1.592, 15.384], [4.711, 0.446, 23.493], [9.964, 3.946, 23.498], [0.235, 6.556, 17.578], [9.744, 5.737, 15.751], [0.933, 7.446, 22.106], [6.185, 7.448, 22.109], [4.092, 1.421, 16.708], [4.712, 3.946, 23.493], [5.858, 5.696, 23.921], [2.452, 6.561, 17.73], [6.156, 10.043, 19.023], [6.863, 4.816, 18.076], [7.298, 2.198, 22.399], [3.417, 2.195, 23.863], [3.419, 5.698, 23.864], [0.612, 5.696, 23.919], [9.964, 7.446, 23.498], [6.336, 8.574, 17.691], [9.446, 7.892, 20.024], [3.461, 7.442, 21.908], [7.43, 9.072, 20.284], [10.077, 5.037, 19.018], [8.709, 3.945, 21.916], [7.299, 5.697, 22.401], [5.858, 9.199, 23.92], [9.035, 0.871, 19.87], [4.741, 6.54, 19.395], [6.082, 4.248, 16.24], [3.354, 3.726, 13.039], [7.36, 5.138, 14.856], [9.885, 8.355, 13.054], [8.769, 7.39, 18.207], [8.835, 9.721, 12.833], [2.582, 0.309, 17.746], [0.767, 8.757, 14.136], [8.718, 3.075, 17.558], [2.657, 5.622, 15.294], [10.337, 0.471, 16.611], [10.126, 4.837, 13.835], [4.049, 3.473, 16.169], [9.199, 1.307, 12.753], [7.749, 7.726, 15.606], [1.641, 9.905, 16.036], [2.238, 7.242, 13.788], [8.797, 9.347, 16.911], [4.552, 10.357, 15.736], [5.009, 6.376, 16.496], [5.639, 8.615, 15.657]]}, "structure_after_r2SCAN": {"cell_angstrom": [10.5, 10.5, 29.0], "elements": "O O O Si O O Si O O Si Si Si O O Si Si O Si O Si O Si Si Si O O Si O Si O O O Si Si O O Si O O Si O O Si O O O O O O O O O O Si O Si Si O O Si O O O O O O O O Si O O O O Hf Hf O O O O O O O O Hf Hf O O Hf O O O Hf O O O O Hf Hf O O O O Hf O Hf O O O Hf O Hf Hf O O O O O Hf Hf Hf O O O Hf Hf O O Hf O Hf O O O Hf O Hf O O O O Hf O Hf O Lu O O Ti O O O O O O O Ti O Lu O Lu Lu Lu O O Lu", "tags": "011011110011110001000010000011011101011110111101000011001110011110001010212112212221211212111111112222111222212212111221122122111222221121122211111111111111111111111", "positions_angstrom": [[9.99, 1.163, 5.276], [7.231, 1.007, 10.978], [-0.034, 8.318, 16.534], [6.334, 0.602, 7.066], [10.245, 7.914, 9.196], [8.581, 1.89, 14.805], [7.035, 1.306, 14.964], [0.355, 7.677, 11.631], [8.33, 4.993, 7.768], [7.31, 4.896, 9.032], [10.376, 1.618, 9.156], [4.125, 9.191, 11.754], [7.294, 8.879, 10.113], [10.172, 2.969, 10.082], [10.016, 8.405, 7.656], [2.273, 7.023, 6.886], [2.165, 5.665, 5.988], [8.081, 6.399, 14.863], [5.89, 4.426, 8.352], [10.462, 2.546, 6.065], [2.137, 4.033, 8.057], [7.879, 7.685, 5.842], [6.021, 7.879, 9.627], [8.198, 4.75, 6.152], [9.816, 9.944, 7.156], [5.176, 10.099, 6.514], [4.969, 8.501, 6.736], [7.59, 0.715, 6.047], [5.932, 1.332, 11.942], [6.76, 6.416, 9.538], [8.616, 7.689, 7.28], [5.197, 2.684, 11.462], [9.222, 4.078, 10.796], [0.059, 6.779, 10.324], [2.608, 6.528, 8.411], [7.739, 3.851, 10.16], [9.007, 10.452, 5.83], [9.347, 5.687, 10.52], [9.24, 3.714, 12.373], [7.713, 10.436, 9.838], [0.631, 0.878, 12.155], [3.49, 7.952, 6.291], [3.149, 6.606, 16.324], [8.888, 6.693, 13.416], [9.201, 0.54, 9.581], [2.8, 1.955, 11.084], [8.546, 9.016, 5.079], [6.689, 1.548, 13.34], [6.987, 0.029, 8.431], [0.841, 7.789, 6.935], [8.214, 6.169, 5.309], [1.482, 3.083, 5.704], [4.902, 8.132, 10.783], [3.651, 3.249, 11.473], [6.249, 7.796, 5.998], [5.566, 3.624, 6.953], [2.43, 5.124, 9.25], [5.04, 10.511, 11.977], [1.197, 0.789, 9.55], [2.477, 4.132, 6.472], [10.492, 2.224, 7.648], [7.065, 10.239, 15.297], [3.918, 8.363, 13.118], [2.694, 9.796, 11.205], [3.453, 4.433, 10.327], [5.664, 2.043, 7.266], [4.088, 3.887, 6.325], [4.992, 8.235, 8.324], [1.807, 0.686, 11.08], [6.736, 4.058, 5.905], [1.217, 5.657, 10.165], [9.41, 3.754, 5.722], [3.062, 0.487, 21.755], [2.813, 0.378, 19.561], [1.65, 5.744, 22.24], [4.088, 9.207, 19.421], [0.94, 3.509, 17.436], [8.271, 2.245, 23.719], [8.272, 9.241, 23.72], [7.246, 5.898, 20.079], [0.535, 0.494, 21.954], [5.786, 3.995, 21.955], [0.213, 9.245, 23.766], [0.878, 3.834, 19.405], [9.566, 0.493, 23.346], [1.867, 2.169, 20.053], [1.792, 5.566, 20.131], [1.651, 9.244, 22.24], [9.742, 2.589, 19.662], [8.272, 5.745, 23.722], [0.909, 5.516, 13.142], [9.942, 2.47, 16.455], [7.142, 2.274, 20.094], [4.56, 1.167, 18.531], [0.37, 7.428, 19.173], [9.594, 9.692, 19.516], [8.018, 4.017, 19.276], [6.147, 6.684, 18.542], [8.314, 7.488, 21.762], [3.021, 9.241, 23.713], [8.314, 0.489, 21.763], [0.212, 2.245, 23.767], [2.621, 7.412, 19.639], [7.584, 0.347, 18.123], [2.327, 3.557, 14.739], [5.787, 0.496, 21.954], [3.061, 3.991, 21.756], [0.533, 3.994, 21.952], [4.314, 7.494, 23.341], [0.224, 3.505, 14.744], [6.902, 9.245, 22.247], [1.649, 2.245, 22.239], [1.764, 9.271, 20.168], [5.46, 2.244, 23.768], [2.97, 8.081, 15.611], [5.99, 2.142, 15.847], [2.136, 1.628, 15.26], [4.314, 0.493, 23.34], [9.566, 3.993, 23.346], [-0.08, 6.581, 17.469], [9.44, 5.746, 15.607], [0.536, 7.493, 21.953], [5.787, 7.495, 21.956], [3.818, 1.452, 16.612], [4.314, 3.993, 23.34], [5.461, 5.743, 23.768], [2.146, 6.575, 17.593], [5.817, 10.042, 18.844], [6.568, 4.834, 17.923], [6.901, 2.245, 22.246], [3.019, 2.242, 23.71], [3.021, 5.745, 23.711], [0.214, 5.743, 23.766], [9.566, 7.493, 23.345], [6.02, 8.6, 17.493], [9.074, 7.886, 19.884], [3.063, 7.489, 21.755], [7.03, 9.066, 20.122], [9.732, 5.096, 18.922], [8.311, 3.992, 21.763], [6.901, 5.744, 22.248], [5.461, 9.246, 23.767], [8.673, 0.926, 19.73], [4.399, 6.582, 19.253], [5.827, 4.283, 16.079], [3.25, 3.711, 12.966], [7.055, 5.198, 14.641], [9.77, 8.374, 12.978], [8.437, 7.4, 18.043], [8.792, 9.777, 12.676], [2.29, 0.371, 17.615], [0.67, 8.793, 14.014], [8.438, 3.112, 17.433], [2.492, 5.663, 15.149], [10.065, 0.496, 16.552], [9.977, 4.893, 13.786], [3.794, 3.488, 16.072], [9.174, 1.368, 12.754], [7.489, 7.762, 15.4], [1.343, 9.931, 15.967], [2.161, 7.305, 13.667], [8.487, 9.351, 16.816], [4.316, 10.416, 15.623], [4.764, 6.375, 16.429], [5.359, 8.661, 15.423]]}, "run_times": ["melt and quench of 2 cells with the learned potential PET-MAD, 64 runs (165 atoms): 2,186 to 5,502 s each on 4 vCPUs (AMD EPYC, Intel Xeon).", "r²SCAN relaxation, 128 runs (165 atoms): 105 to 862 s each on 16 vCPUs (AMD EPYC, Intel Xeon).", "HSE06 single point, 4 runs (165 atoms): 472 to 562 s each on 16 vCPUs (AMD EPYC)."]}